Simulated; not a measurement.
{"formula": "HoPt2", "space_group": "Fd-3m", "property": "an error bar on a formation energy", "method": {"name": "BEEF-vdW's ensemble, starting from the crystal as relaxed in r²SCAN", "program": "VASP 6.6.1", "settings": {"compare": "elements"}, "run_in": "BEEF-vdW", "as_run": ["Energies in BEEF-vdW, by VASP. Each spread is one standard deviation over its ensemble of functionals, with the structures and densities held.", "The crystal was relaxed again in BEEF-vdW, without spin, as its ground state had no moments, and its volume grew by 3.7%."], "by_quantity": ["formation energy: BEEF-vdW, with its ensemble's spread"], "in_general": "The crystal, its elements and competing phases are relaxed in BEEF-vdW, which has an ensemble of variants (Wellendorff et al., 2012). All variants are GGAs with the same dispersion, so their spread misses shared errors. Of our 124 nonmagnetic compounds, 65% had a measured enthalpy within one spread. BEEF-vdW's formation enthalpies averaged 0.18 eV per atom too shallow for insulators, 0.12 for carbides, nitrides and borides, and about right for intermetallics. VASP gives the energies, their parts, forces and stresses, and ASE makes the ensemble's members from the parts. Our own scripts step the structures to their minima, take differences between phases, and work out the members' spread and shares.", "caveats": ["Our PAW files hold the 4f electrons of Ho in the core, as those of a trivalent ion, so its 4f moments and levels are left out unless a method treats that shell by name."]}, "notes": ["Energies in BEEF-vdW, by VASP. Each spread is one standard deviation over its ensemble of functionals, with the structures and densities held.", "It wasn't set against any competing phase."], "structure": {"origin_choice": 2, "cell": {"a": 7.614}, "sites": [["Ho", "8a", 0.125, 0.125, 0.125], ["Pt", "16d", 0.5, 0.5, 0.5]], "relaxed_in": "r²SCAN", "starting_structure": "a measured one from the Crystallography Open Database"}, "values": {"formation_energy_in_BEEF-vdW_in_eV_per_atom": -1.077, "spread_of_the_formation_energy_over_BEEF-vdW's_ensemble_in_eV_per_atom": 0.108}, "notes_on_the_results": {"notes": ["The crystal was relaxed again in BEEF-vdW, without spin, as its ground state had no moments, and its volume grew by 3.7%.", "Formation energy: −1.077 eV per atom, with a spread of 0.108, from hcp Ho (space group P6_3/mmc) and fcc Pt (space group Fm-3m, ferromagnetic in BEEF-vdW, unlike the real metal)."], "on_the_method": {"uncertainty_of_the_calculation": {"formation energy": "0.11 eV per atom"}}}, "run_times": {"this_calculation": ["VASP, BEEF-vdW single point, 2 runs (6 atoms): 9 s (4×4×4 k-mesh, light settings) and 31 s (432 k-points) on 16 vCPUs (AMD EPYC).", "The learned potential PET-OMat, finite-difference Hessian to precondition DFT's relaxation (6 atoms): 9 s on 4 vCPUs (AMD EPYC).", "VASP, BEEF-vdW relaxation (6 atoms, 6×6×6 k-mesh, 4 steps): 66 s on 16 vCPUs (AMD EPYC).", "VASP, BEEF-vdW single point with its error ensemble, 3 runs: from 21 s (2 atoms, 2,250 k-points) to 32 s (6 atoms, 432 k-points) on 16 vCPUs, summing to 81 s.", "Together these used 50 vCPU-minutes."]}}